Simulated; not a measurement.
{"formula": "InVF4", "space_group": "C2/c", "property": "infrared spectrum", "method": {"name": "r²SCAN+U (U = 1 eV on V), from the harmonic vibrations at Γ and the Born charges, with those charges from Berry phases, and with the electronic permittivity in HSE06", "program": "dft", "known_error": "In our tests of r²SCAN on 200 measured infrared and Raman lines of 41 crystals, half of the frequencies were within 1.6% and nine in ten within 7%, soft ones worst, but no intensity was compared with a measurement; none of those tests was on a magnet."}, "notes": ["In our tests HSE06's electronic permittivity was 5% below the measured one in MnO, and 7 to 25% below PBEsol+U's in four oxides.", "By symmetry, the optical modes are 7Ag + 8Bg, seen in Raman spectra alone; and 9Au + 9Bu, seen in infrared spectra alone.", "Only a few kinds of bond are examined in naming a mode's motion, so it may also stretch others.", "The lines are at their harmonic, transverse frequencies. Stability away from Γ wasn't calculated. Intensities are areas, averaged over directions and for a mole of the formula as it's written. A relative one has the largest as 100, and is null where symmetry forbids the line. Brackets give the direction of the field that is absorbed. Only the main shares of the kinetic energy are given.", "The remaining notes are on the crystal's structure and ground state.", "In our tests on five chlorides and bromides, the gap in r²SCAN with a U was up to 1.5 eV too narrow. We have tested no fluoride, whose gap may be several eV too narrow.", "r²SCAN+U can choose the wrong magnetic order, or give one to a crystal that really has none."], "caution": "Some of these results are doubtful; see the notes after them.", "structure": {"cell": {"a": 13.287, "b": 5.118, "c": 5.466, "beta": 107.52}, "sites": [["In", "4e", 0, 0.2329, 0.25], ["V", "4c", 0.25, 0.25, 0], ["F", "8f", 0.1106, 0.3847, 0.9284], ["F", "8f", 0.2089, 0.0555, 0.6817]], "relaxed_in": "r²SCAN+U (U = 1 eV on V)", "starting_structure": "a calculated one from the Alexandria database"}, "values": {"infrared_active_lines": 18, "strongest_line_cm-1": 489, "its_intensity_km_per_mol": 651, "total_intensity_km_per_mol": 2553, "highest_polar_longitudinal_frequency_cm-1": 631, "lines": [{"frequency_cm-1": 28, "symmetry": "Bu (⊥ b)", "relative_intensity": 9, "raman_active": false, "kinetic_energy": "In 52%, F 31%, V 17%"}, {"frequency_cm-1": 42, "symmetry": "Bg", "relative_intensity": null, "raman_active": true, "kinetic_energy": "In 99%"}, {"frequency_cm-1": 72, "symmetry": "Au (∥ b)", "relative_intensity": 10, "raman_active": false, "kinetic_energy": "In 51%, F 29%, V 20%"}, {"frequency_cm-1": 73, "symmetry": "Bg", "relative_intensity": null, "raman_active": true, "kinetic_energy": "In 98%"}, {"frequency_cm-1": 80, "symmetry": "Ag", "relative_intensity": null, "raman_active": true, "kinetic_energy": "F 57%, In 43%"}, {"frequency_cm-1": 88, "symmetry": "Bu (⊥ b)", "relative_intensity": 20, "raman_active": false, "kinetic_energy": "In 50%, F 42%"}, {"frequency_cm-1": 100, "symmetry": "Ag", "relative_intensity": null, "raman_active": true, "kinetic_energy": "In 50%, F 50%"}, {"frequency_cm-1": 138, "symmetry": "Bg", "relative_intensity": null, "raman_active": true, "kinetic_energy": "F 98%"}, {"frequency_cm-1": 142, "symmetry": "Ag", "relative_intensity": null, "raman_active": true, "kinetic_energy": "F 94%"}, {"frequency_cm-1": 157, "symmetry": "Bu (⊥ b)", "relative_intensity": 8, "raman_active": false, "kinetic_energy": "F 83%, V 16%"}, {"frequency_cm-1": 161, "symmetry": "Au (∥ b)", "relative_intensity": 1, "raman_active": false, "kinetic_energy": "F 76%, V 24%"}, {"frequency_cm-1": 163, "symmetry": "Bg", "relative_intensity": null, "raman_active": true, "kinetic_energy": "F 100%"}, {"frequency_cm-1": 181, "symmetry": "Ag", "relative_intensity": null, "raman_active": true, "kinetic_energy": "F 99%"}, {"frequency_cm-1": 185, "symmetry": "Au (∥ b)", "relative_intensity": 0, "raman_active": false, "kinetic_energy": "F 75%, V 25%"}, {"frequency_cm-1": 186, "symmetry": "Bu (⊥ b)", "relative_intensity": 4, "raman_active": false, "kinetic_energy": "F 93%"}, {"frequency_cm-1": 200, "symmetry": "Au (∥ b)", "relative_intensity": 8, "raman_active": false, "kinetic_energy": "F 87%"}, {"frequency_cm-1": 235, "symmetry": "Bg", "relative_intensity": null, "raman_active": true, "kinetic_energy": "F 100%"}, {"frequency_cm-1": 238, "symmetry": "Au (∥ b)", "relative_intensity": 21, "raman_active": false, "kinetic_energy": "F 76%, V 24%"}, {"frequency_cm-1": 256, "symmetry": "Bu (⊥ b)", "relative_intensity": 11, "raman_active": false, "kinetic_energy": "F 73%, V 26%"}, {"frequency_cm-1": 258, "symmetry": "Au (∥ b)", "relative_intensity": 3, "raman_active": false, "kinetic_energy": "F 80%, V 20%"}, {"frequency_cm-1": 272, "symmetry": "Ag", "relative_intensity": null, "raman_active": true, "kinetic_energy": "F 100%"}, {"frequency_cm-1": 276, "symmetry": "Bu (⊥ b)", "relative_intensity": 6, "raman_active": false, "kinetic_energy": "F 71%, V 28%"}, {"frequency_cm-1": 287, "symmetry": "Bg", "relative_intensity": null, "raman_active": true, "kinetic_energy": "F 100%"}, {"frequency_cm-1": 401, "symmetry": "Bu (⊥ b)", "relative_intensity": 15, "raman_active": false, "kinetic_energy": "V 75%, F 25%", "motion": "stretches V–F"}, {"frequency_cm-1": 406, "symmetry": "Au (∥ b)", "relative_intensity": 8, "raman_active": false, "kinetic_energy": "V 83%, F 17%", "motion": "stretches V–F"}, {"frequency_cm-1": 413, "symmetry": "Bg", "relative_intensity": null, "raman_active": true, "kinetic_energy": "F 100%", "motion": "stretches V–F"}, {"frequency_cm-1": 470, "symmetry": "Ag", "relative_intensity": null, "raman_active": true, "kinetic_energy": "F 100%", "motion": "stretches V–F"}, {"frequency_cm-1": 484, "symmetry": "Au (∥ b)", "relative_intensity": 31, "raman_active": false, "kinetic_energy": "F 74%, V 26%", "motion": "stretches V–F"}, {"frequency_cm-1": 486, "symmetry": "Bu (⊥ b)", "relative_intensity": 95, "raman_active": false, "kinetic_energy": "F 67%, V 33%", "motion": "stretches V–F"}, {"frequency_cm-1": 489, "symmetry": "Bu (⊥ b)", "relative_intensity": 100, "raman_active": false, "kinetic_energy": "F 52%, V 47%", "motion": "stretches V–F"}, {"frequency_cm-1": 493, "symmetry": "Au (∥ b)", "relative_intensity": 40, "raman_active": false, "kinetic_energy": "F 54%, V 46%", "motion": "stretches V–F"}, {"frequency_cm-1": 504, "symmetry": "Ag", "relative_intensity": null, "raman_active": true, "kinetic_energy": "F 100%", "motion": "stretches V–F"}, {"frequency_cm-1": 587, "symmetry": "Bg", "relative_intensity": null, "raman_active": true, "kinetic_energy": "F 100%", "motion": "stretches V–F"}]}, "ground_state": {"method": "r²SCAN+U", "program": "dft", "energy_above_hull_meV_per_atom": 0, "magnetic_order": "antiferromagnetic"}, "notes_on_the_results": {"notes": ["The second strongest line, at 486 cm⁻¹, is 95% as strong as the strongest, so a small error could make them change places.", "The Born charges, as means over directions and each element's atoms, are 2.01 for In, 3.76 for V and −1.44 for F. A line's dipole needn't follow from the mean Born charges, since their principal values run from 3.00 to 4.33 for V and from −2.56 to −0.67 for F.", "The polar mode at 28 cm⁻¹ is so soft that a small error in the forces would move it far."]}, "run_times": {"this_property": ["r²SCAN+U finite-difference Γ-point phonons with their ground state, 2 runs (12 atoms, spin-polarised): 8.9 min (120 k-points) and 31 min (512 k-points) on 16 vCPUs (AMD EPYC).", "r²SCAN+U single point with Berry-phase polarisation, 19 runs (12 atoms, 448 k-points, spin-polarised): 36 to 99 s each on 16 vCPUs (AMD EPYC), summing to 22 min.", "HSE06 single point (12 atoms, 48 k-points, spin-polarised): 15 min on 16 vCPUs (AMD EPYC).", "HSE06 DFPT permittivity and Born charges with their ground state (12 atoms, 48 k-points, further k-points of its own for the field's response, spin-polarised): 5.7 min on 32 vCPUs (AMD EPYC).", "Together these used 24 vCPU-hours."]}}